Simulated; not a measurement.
{"formula": "LiCuVO4", "space_group": "Imma", "property": "relaxed structure and ground state", "method": {"name": "LDA", "program": "dft", "in_general": "The crystal is relaxed with density functional theory in a plane-wave PAW code, using LDA, the local density approximation, with spin. DFT starts from a learned potential's guess (PET-MAD or PET-OMat) where that lies near the starting structure, and from the starting structure too where the guess goes far. A few collinear magnetic orders are tried wherever a moment survives, and the relaxation keeps the starting symmetry unless such an order lowers it. All this is at 0 K, for perfectly ordered crystals, without zero-point energy, spin–orbit coupling, a Hubbard U or long-range dispersion forces.", "caveats": ["Its PAW files were made for PBE, and in tests two programs' LDA formation energies typically differed by 0.01 eV per atom, and by 0.02 in oxides."]}, "structure": {"cell": {"a": 5.586, "b": 5.645, "c": 8.517}, "sites": [["Li", "4c", 0.25, 0.25, 0.25], ["Cu", "4a", 0, 0, 0], ["V", "4e", 0, 0.25, 0.6151], ["O", "8h", 0, 0.0111, 0.7289], ["O", "8i", 0.2341, 0.25, 0.0011]], "relaxed_in": "LDA", "starting_structure": "a measured one from the Crystallography Open Database", "before_relaxation": {"space_group": "Imma", "cell": {"a": 5.662, "b": 5.809, "c": 8.758}, "sites": [["Li", "4c", 0.25, 0.25, 0.25], ["Cu", "4a", 0, 0, 0], ["V", "4e", 0, 0.25, 0.614], ["O", "8h", 0, 0.0164, 0.7252], ["O", "8i", 0.2352, 0.25, 0.0007]]}}, "values": {"volume_Å3_per_atom": 9.59, "density_g_per_cm3": 4.59, "formation_energy_eV_per_atom": -2.066, "band_gap_eV": 0.26, "least_direct_gap_eV": 0.26, "magnetic_order": "antiferromagnetic", "net_spin_moment_μB_per_formula_unit": 0.0, "largest_atomic_spin_moment_μB": 0.53}, "measured": ["Measured at an unlisted temperature: a = 5.662 Å, b = 5.809 Å and c = 8.758 Å (Acta Crystallographica C 45, 1205, 1989; COD 1000251). The relaxed volume is 6.8% smaller. In the measured cell, the relaxed fractional coordinates put every atom within 0.05 Å of its measured place."], "notes_on_the_results": {"notes": ["Relaxed LiCuVO₄: space group Imma, 14 atoms in the primitive cell, 9.59 Å³ per atom, 4.59 g/cm³", "Neighbours: Li has 6 O (4 at 2.04 and 2 at 2.12 Å) [LiO₆ octahedron, angles 87 to 93°]. Cu has 6 O (4 at 1.92 and 2 at 2.31 Å) [CuO₆ octahedron, uneven bonds, angles 86 to 94°]. V has 4 O (2 at 1.66 and 2 at 1.79 Å) [VO₄ tetrahedron]. O1 has 1 V at 1.66 Å, 2 Li at 2.04 Å and 1 Cu at 2.31 Å. O2 has 1 V at 1.79 Å, 2 Cu at 1.92 Å and 1 Li at 2.12 Å. The shortest Li–Li distance is 2.79 Å, Cu–Cu 2.82 Å, Li–Cu 2.91 Å, Cu–V 3.28 Å, Li–V 3.35 Å and V–V 3.44 Å.", "Formation energy: −2.066 eV per atom, from bcc Li (space group Im-3m), fcc Cu (space group Fm-3m), bcc V (space group Im-3m) and O₂ molecules.", "Magnetism: antiferromagnetic, with no net moment. Spins are opposed in half of the Cu–Cu pairs at 2.82 Å. The spins form (110) layers 2.0 Å apart, two up and two down. The moments within atomic spheres, whose radii are about 0.4 of each atom's shortest bond and so grow with it, are Cu ±0.53; O2 ±0.13 and 0.00 μB.", "This is the lowest state found from 11 collinear starts. On the structure relaxed from parallel spins, rougher runs with fewer k-points give the states these energies in meV per Cu, by the share of Cu–Cu pairs that are opposed: this order (half at 2.83 Å, half at 5.08 Å and all at 5.59 Å), −19.0; half at 2.83 Å, half at 5.08 Å and none at 5.59 Å, −18.3; none at 2.83 Å, half at 5.08 Å and all at 5.59 Å, −0.9; parallel, 0; all at 2.83 Å, half at 5.08 Å and all at 5.59 Å, +6.6. With each relaxed and with the full k-points, this state lies 21 meV per Cu below parallel spins. The list leaves out further states, from +2.0 up.", "Band gap (LDA): 0.26 eV, direct. That is in the zone of the magnetic cell, which is twice as large as the crystal's primitive cell and folds its bands."]}, "run_times": {"this_calculation": ["LDA single point, 8 runs: from 7 s (14 atoms, 128 k-points, light settings) to 26 s (28 atoms, 64 k-points, spin-polarised, light settings) on 4 vCPUs (AMD EPYC), summing to 1.9 min.", "LDA single point, 9 runs (spin-polarised): from 5 s (28 atoms, 64 k-points, light settings) to 1.9 min (28 atoms, 500 k-points) on 16 vCPUs, summing to 3.5 min.", "LDA relaxation, 3 runs (spin-polarised): from 6 s (14 atoms, 300 k-points, 3 steps) to 22 s (28 atoms, 72 k-points, 6 steps) on 16 vCPUs, summing to 38 s.", "LDA single point with band energies, 2 runs (28 atoms, 500 k-points, spin-polarised): 87 s (bands at 168 k-points) and 1.9 min (bands at 5 k-points) on 16 vCPUs.", "Together these used 2.1 vCPU-hours."]}}